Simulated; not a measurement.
{"formula": "ZnGeAsP", "space_group": "I2_12_12_1", "property": "infrared spectrum", "method": {"name": "r²SCAN, from the harmonic vibrations at Γ and the Born charges", "program": "dft", "known_error": "In our tests of r²SCAN on 200 measured infrared and Raman lines of 41 crystals, half of the frequencies were within 1.6% and nine in ten within 7%, soft ones worst, but no intensity was compared with a measurement."}, "notes": ["By symmetry, the optical modes are 4A, seen in Raman spectra alone; and 5B1 + 6B2 + 6B3, seen in both Raman and infrared spectra.", "The lines are at their harmonic, transverse frequencies. Stability away from Γ wasn't calculated. Only some are described one by one, mostly the strongest. Intensities are areas, averaged over directions and for a mole of the formula as it's written. A relative one has the largest as 100. Brackets give the direction of the field that is absorbed. Only the main shares of the kinetic energy are given. A line with no motion named may still stretch bonds.", "The remaining notes are on the crystal's structure and ground state.", "The gap in r²SCAN is typically 20 to 30% too narrow, by our tests."], "values": {"infrared_active_lines": 17, "strongest_line_cm-1": 351, "its_intensity_km_per_mol": 180, "total_intensity_km_per_mol": 775, "highest_polar_longitudinal_frequency_cm-1": 370, "lines": [{"frequency_cm-1": 87, "symmetry": "B2 (∥ b)", "relative_intensity": 0, "raman_active": true, "kinetic_energy": "Zn 53%, As 19%, Ge 17%"}, {"frequency_cm-1": 238, "symmetry": "B2 (∥ b)", "relative_intensity": 16, "raman_active": true, "kinetic_energy": "As 58%, Zn 42%"}, {"frequency_cm-1": 248, "symmetry": "B1 (∥ c)", "relative_intensity": 29, "raman_active": true, "kinetic_energy": "As 68%, Ge 20%"}, {"frequency_cm-1": 272, "symmetry": "B3 (∥ a)", "relative_intensity": 19, "raman_active": true, "kinetic_energy": "Ge 52%, As 43%"}, {"frequency_cm-1": 277, "symmetry": "B2 (∥ b)", "relative_intensity": 21, "raman_active": true, "kinetic_energy": "Ge 51%, As 47%"}, {"frequency_cm-1": 319, "symmetry": "B3 (∥ a)", "relative_intensity": 50, "raman_active": true, "kinetic_energy": "P 79%, Zn 19%", "motion": "stretches Zn–P"}, {"frequency_cm-1": 327, "symmetry": "B1 (∥ c)", "relative_intensity": 61, "raman_active": true, "kinetic_energy": "P 87%", "motion": "stretches Zn–P"}, {"frequency_cm-1": 351, "symmetry": "B2 (∥ b)", "relative_intensity": 100, "raman_active": true, "kinetic_energy": "P 71%, Ge 24%", "motion": "stretches Ge–P and Zn–P"}, {"frequency_cm-1": 360, "symmetry": "B3 (∥ a)", "relative_intensity": 72, "raman_active": true, "kinetic_energy": "P 75%, Ge 24%", "motion": "stretches Ge–P"}, {"frequency_cm-1": 362, "symmetry": "B1 (∥ c)", "relative_intensity": 44, "raman_active": true, "kinetic_energy": "P 83%, Ge 16%", "motion": "stretches Ge–P"}], "all_absorbing_lines_cm-1": [87, 89, 109, 117, 137, 191, 197, 226, 238, 248, 272, 277, 319, 327, 351, 360, 362], "their_relative_intensities": [0, 0, 0, 0, 0, 9, 3, 5, 16, 29, 19, 21, 50, 61, 100, 72, 44]}, "structure": {"cell": {"a": 5.535, "b": 5.574, "c": 10.973}, "sites": [["Zn", "4c", 0, 0.25, 0.1167], ["Ge", "4c", 0, 0.25, 0.6223], ["As", "4a", 0.7532, 0, 0.25], ["P", "4b", 0.25, 0.9919, 0]], "relaxed_in": "r²SCAN", "starting_structure": "a calculated one from the Materials Project"}, "ground_state": {"method": "r²SCAN", "program": "dft", "energy_above_hull_meV_per_atom": 7, "magnetic_order": "none"}, "notes_on_the_results": {"notes": ["The Born charges, as means over directions and each element's atoms, are 1.67 for Zn, 1.99 for Ge, −1.66 for As and −2.00 for P."]}, "run_times": {"this_property": ["r²SCAN DFPT Γ-point phonons, permittivity and Born charges with their ground state (8 atoms, 128 k-points, 1,728-point k-mesh for the field's response in a reduced basis): 12 min on 16 vCPUs (AMD EPYC)."]}}